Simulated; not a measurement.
{"formula": "Ho2Au", "space_group": "Pnma", "property": "Bader charges", "method": {"name": "r²SCAN, with Bader's analysis of the density", "program": "our DFT code", "known_error": "In our tests on ten compounds of lanthanides with 4f in the core, our DFT code's charge on the lanthanide was 0.03 to 0.08 e higher than VASP's, and no other element's differed by more."}, "notes": ["A Bader charge is not an oxidation state: in a salt it's usually smaller, and in an alloy it also counts how the atoms share the space.", "Our own script averages the atoms' charges, and gives any maximum of the density on a bond between two like atoms of a non-metal or metalloid to those atoms.", "Electrons between the atoms, as in an electride, count as an atom's unless the density has a maximum there.", "The values leave out spin–orbit coupling.", "The remaining notes are on the crystal's structure and ground state.", "Ho is calculated as trivalent, with its 4f electrons held in the core, so their moment and levels are left out. Its PAW file is pslibrary's, regenerated with an added f projector that was set by agreement with VASP.", "The ground state's values with spin–orbit coupling are our DFT code's without it, plus the changes that VASP finds in r²SCAN, since our DFT code can't add it with our PAW files that hold 4f electrons in the core."], "structure": {"cell": {"a": 7.036, "b": 4.922, "c": 8.818}, "sites": [["Ho", "4c", 0.0114, 0.25, 0.175], ["Ho", "4c", 0.1482, 0.25, 0.583], ["Au", "4c", 0.2428, 0.25, 0.9037]], "relaxed_in": "r²SCAN", "starting_structure": "a measured one from the Crystallography Open Database"}, "values": {"mean_charges_e": {"Ho": 1.35, "Au": -2.7}, "mean_basin_volumes_Å3": {"Ho": 19.3, "Au": 37.7}}, "ground_state": {"method": "r²SCAN", "program": "our DFT code", "energy_above_hull_meV_per_atom": 0, "magnetic_order_without_4f_moments": "none"}, "run_times": {"this_property": ["Our DFT code, r²SCAN single point with Bader charges (12 atoms, 280 k-points): 61 s on 4 vCPUs (AMD EPYC)."]}}